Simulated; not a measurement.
{"formula": "LaNb3O9", "space_group": "P2_1/m", "property": "surface energy and band edges", "of": {"face": "(1 0 -1)", "termination": "2 O, with La at 0.16 Å and O at 1.52 Å beneath it as cut"}, "method": {"name": "r²SCAN on a slab, with HSE06 for the band edges that are marked so", "program": "dft", "known_error": "In our tests on ten faces, ionisation energies were on average 0.4 eV off in HSE06 and 0.8 in r²SCAN, and up to 1.1 and 1.7 too low (MgO), and seven faces' affinities 0.3 and 0.4 eV off on average, and up to 0.9 and 1.2; the surface energy is untested."}, "notes": ["The band edges are the crystal's own, and leave out the face's states in the gap.", "The cut isn't flat, but goes round some atoms.", "The cut breaks 10.8 La–O (2.53 to 2.55 Å) and 5.4 Nb–O (2.01 Å) bonds per nm², for the two new faces together.", "The slab is bare and stoichiometric. A learned potential (PET-OMat) chose its cut and starting positions, from which r²SCAN relaxed it, with its middle held. A reconstruction may have been missed.", "The remaining notes are on the crystal's structure and ground state.", "In a wide-gap oxide of Ti, V, Nb, Ta, Mo or W, the gap in r²SCAN is typically 0 to 15% below the measured edge of absorption, by our tests."], "caution": "Some of these results are doubtful; see the notes after them.", "values": {"surface_energy_J_per_m2": 1.0, "ionisation_energy_eV": 6.0, "electron_affinity_eV": 2.92, "ionisation_energy_hse06_eV": 6.73, "electron_affinity_hse06_eV": 2.7, "gap_at_face_eV": 2.81, "filled_surface_states_above_valence_top_eV": 0.27, "tensile_surface_stress_averaged_over_directions_N_per_m": -0.1, "outer_atoms_move_out_from_slab_middle_A": {"O": -0.04}}, "structure": {"cell": {"a": 5.479, "b": 7.592, "c": 8.216, "beta": 91.99}, "sites": [["La", "2e", 0.033, 0.25, 0.4358], ["Nb", "2a", 0, 0, 0], ["Nb", "4f", 0.4774, 0.0079, 0.7014], ["O", "2e", 0.08, 0.25, 0.9868], ["O", "2e", 0.3599, 0.25, 0.6636], ["O", "2e", 0.4487, 0.25, 0.3105], ["O", "4f", 0.157, 0.5511, 0.7879], ["O", "4f", 0.2692, 0.5357, 0.4658], ["O", "4f", 0.3156, 0.5468, 0.1219]], "relaxed_in": "r²SCAN", "starting_structure": "a calculated one from the Alexandria database", "slab": {"atoms": 130, "thickness_A": 23.2, "surface_cell": {"a": 7.59, "b": 9.72, "gamma": 90.0}}}, "ground_state": {"method": "r²SCAN", "program": "dft", "energy_above_hull_meV_per_atom": 0, "magnetic_order": "none"}, "notes_on_the_results": {"notes": ["The surface energy isn't converged with thickness: a thinner slab gives 1.09 J/m².", "Another cut of this face gives 0.97 J/m²."]}, "run_times": {"this_property": ["The learned potential PET-OMat, first guess at the structure, which DFT may not use (26 atoms): 7 s on 4 vCPUs (AMD EPYC).", "The learned potential PET-OMat, screening and relaxations of candidate slabs, 4 runs: from 1.7 min (at most 128 atoms, 1 face) to 9.5 min (at most 128 atoms, 13 faces) on 16 vCPUs (Intel Xeon), summing to 17 min.", "r²SCAN relaxation in a fixed cell, 8 runs (cell with vacuum): from 26 s (52 atoms, 9 k-points, 8 steps) to 2.1 min (156 atoms, 6 k-points, 10 steps) on 16 vCPUs (AMD EPYC), summing to 9.8 min.", "r²SCAN single point, 11 runs (cell with vacuum): from 18 s (52 atoms, 12 k-points) to 84 s (156 atoms, 6 k-points) on 16 vCPUs (AMD EPYC), summing to 6.6 min.", "r²SCAN single point, 4 runs: from 18 s (26 atoms, 36 k-points) to 43 s (52 atoms, 6 k-points, cell with vacuum) on 4 vCPUs (AMD EPYC), summing to 1.8 min.", "r²SCAN single point with band energies, 4 runs (cell with vacuum): from 56 s (78 atoms, 12 k-points, bands at 22 k-points) to 2.6 min (156 atoms, 6 k-points, bands at 14 k-points) on 16 vCPUs (AMD EPYC), summing to 7.1 min.", "r²SCAN single point with band energies, 2 runs (26 atoms, bands at 1 k-point): 13 s (16 k-points) and 15 s (24 k-points) on 4 vCPUs (AMD EPYC).", "HSE06 single point with band energies (26 atoms, 16 k-points, bands at 7 k-points): 39 s on 16 vCPUs (AMD EPYC).", "HSE06 single point, 4 runs (cell with vacuum): from 85 s (52 atoms, 6 k-points) to 1.9 min (78 atoms, 4 k-points) on 16 vCPUs (AMD EPYC), summing to 6.8 min.", "Together these used 13 vCPU-hours.", "These runs were for 4 cuts of its faces together."]}}